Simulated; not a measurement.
{"formula": "CsTiF4", "space_group": "P4/nmm", "property": "lattice thermal conductivity", "of": {"temperature_K": 600}, "method": {"name": "the phonons' Boltzmann equation with three-phonon, four-phonon and isotope scattering but none by spins, and wave-like tunnelling between branches, on forces from r²SCAN+U", "program": "The DFT code, phono3py 4.13 and FourPhonon 1.3, with our own scripts for the force constants", "known_error": "In our tests near 300 K, some in PBEsol, crystals that were too anharmonic for this method or had imaginary modes came out at 0.3 to 4 times the measured value."}, "notes": ["The forces are those of the antiferromagnetic state that was calculated, at 0 K. Heat that the spins carry is left out, and so is their scattering of phonons. That scattering would lower the lattice's part, above all where the spins are disordered. In our test at 300 K, MnF₂, MnO and MnTe, and NiO and Fe₂O₃ with a U, came out at 0.7 to 1.4 times their measured conductivities, but Cr₂O₃ at 3.4 times.", "An element's sites are numbered in the order in which the structure lists them.", "Wavevectors q are in the reciprocal axes of the conventional cell.", "The remaining notes are on the crystal's structure and ground state.", "In our tests on five chlorides and bromides, the gap in r²SCAN with a U was up to 1.5 eV too narrow. We have tested no fluoride, whose gap may be several eV too narrow.", "r²SCAN+U can choose the wrong magnetic order, or give one to a crystal that really has none.", "A U can give moments to a compound with one d electron that really has none, as it does the metal SrVO₃, and VO₂, whose ions really pair."], "caution": "Some of these results are doubtful; see the notes after them.", "values": {"conductivity_W_per_m_K": null}, "structure": {"origin_choice": 2, "cell": {"a": 7.994, "c": 6.478}, "sites": [["Cs", "2a", 0.75, 0.25, 0], ["Cs", "2c", 0.25, 0.25, 0.0618], ["Ti", "4e", 0, 0, 0.5], ["F", "8i", 0.25, 0.5047, 0.4389], ["F", "8j", 0.0369, 0.0369, 0.7848]], "relaxed_in": "r²SCAN+U (U = 1.4 eV on Ti)", "starting_structure": "a measured one from the Crystallography Open Database"}, "ground_state": {"method": "r²SCAN+U", "program": "dft", "energy_above_hull_meV_per_atom": 0, "magnetic_order": "antiferromagnetic"}, "notes_on_the_results": {"notes": ["The conductivity isn't settled, since in displacements as large as thermal motion's at 600 K the cubic forces are 31.9% of the harmonic ones, and we trust force constants of the lattice at rest only up to 30%. The fitted force constants give no imaginary phonon.", "Its phonons' widths are on average 17.6% of their frequencies, counting none as over 100%, where we trust this perturbation theory only up to 8%. Without four-phonon scattering, whose calculated rates are unsure once they are so high, the mean width would be 10.2%. The solution itself came to 0.89 W/(m K), as a mean over directions. That and the figures below may be far off, and count as no values. In our tests, crystals that were too anharmonic mostly came out at 0.4 to 0.9 times their measured conductivities, but CuI at 4 times. The force constants were fitted to the forces in 58 randomly displaced supercells, with Born charges found by perturbation theory with PBEsol+U, on the crystal as relaxed in that, with a U of 4 eV on Ti.", "By direction, the solution came to 1.06 W/(m K) in the plane of a and b, and 0.55 along c.", "The heat capacity is 2.31 MJ/(m³ K). In displacements as large as classical thermal motion's, the cubic forces are 32% of the harmonic ones. The strongest bonds set that figure, which says little of a loosely held atom. Over all the modes, most of which carry little heat, the phonons' widths are on average 17.6% of their frequencies, and would be 10.2% without four-phonon scattering. Four-phonon collisions make 30% of the scattering of those that carry the heat.", "Half of the heat is carried by phonons below 274 cm⁻¹, and nine tenths below 454, in a spectrum that reaches 669. Half is carried by free paths of over 0.72 nm, in modes that hold 5.7% of the heat capacity. Half is carried by phonons that are faster than 2.8 km/s, and half by those that live longer than 0.19 ps. These medians follow whichever modes still carry the heat, so more scattering can raise them.", "By frequency, in steps of 100 cm⁻¹ from zero, the shares of the heat are 29, 11, 19, 30, 2 and 4%, with 4% above 600. By branch, counted from the lowest at each wavevector, the first 6 carry 8, 5, 2, 4, 1 and 1%, and the other 66 together 79%.", "These are the 8 modes with the largest shares of the heat on this mesh of 343 wavevectors, each with its number of equivalent wavevectors, its frequency, speed and lifetime, and their joint share: branch 4 at q = (0, 0, 1/7), ×2, 29 cm⁻¹, 3.7 km/s, 6.5 ps, 2.8%; branch 1 at q = (1/7, 0, 0), ×4, 11 cm⁻¹, 1.9 km/s, 16 ps, 2.7%; branch 2 at q = (1/7, 0, 0), ×4, 12 cm⁻¹, 2.0 km/s, 6.2 ps, 1.1%; branch 1 at q = (1/7, 0, 1/7), ×8, 18 cm⁻¹, 1.8 km/s, 3.4 ps, 1.1%; branch 2 at q = (1/7, 0, 1/7), ×8, 23 cm⁻¹, 2.2 km/s, 2.0 ps, 0.9%; branch 1 at q = (1/7, 1/7, 1/7), ×8, 25 cm⁻¹, 1.9 km/s, 3.0 ps, 0.9%; branch 3 at q = (1/7, 1/7, 0), ×4, 34 cm⁻¹, 3.3 km/s, 1.5 ps, 0.7%; branch 51 at q = (3/7, 1/7, 2/7), ×16, 277 cm⁻¹, 5.1 km/s, 0.21 ps, 0.7%. The modes nearest Γ also stand for the longer waves that the mesh misses, so their shares, and those of the lowest frequencies, depend on the mesh. The four-phonon rates are sampled at random, so the lifetime and share of a mode that is scattered mostly that way can be far off.", "It would be 25% higher without four-phonon scattering, the same with one isotope of each element, and 1% lower by relaxation times, which treat every collision as resisting the flow. Tunnelling between modes gives 54% of it, or 0.49 W/(m K), which is left out of the shares of the heat above. Our own correction for the longest sound waves, which phono3py's mesh samples poorly, gives 2% of the conductivity. In grains of 100 nm, whose walls scatter every phonon, it is 0.88 W/(m K), or 99% as much. That includes 0.49 W/(m K) of tunnelling, which was calculated again with the walls' scattering added to the modes' widths. Of the heat in those grains, tunnelling aside, half is carried below 276 cm⁻¹ and nine tenths below 459, and the lowest three branches carry 14%. With tunnelling, the conductivity within such a grain is 1.05 W/(m K) along a, 1.05 along b and 0.53 along c. Tunnelling isn't calculated again for the mean values without four-phonon scattering and with one isotope of each element, but is held at 0.49 W/(m K).", "By the fitted force constants, the lowest optical mode at Γ is 27 cm⁻¹, with 60% of its kinetic energy on F (53% on F1) and 40% on Cs (40% on Cs1); and the lowest mode of the waves that double the cell, at Z, is 34 cm⁻¹, moving the atoms mostly perpendicular to c, with 100% of its kinetic energy on F (96% on F1). Under 40 cm⁻¹ the fit can be off by tens of cm⁻¹, and can hide a weak instability. A mode can be low because its atoms are heavy, so these shares needn't show which atom is held most loosely.", "At 600 K its phonons are strongly damped. Heat then also shifts their frequencies, which is left out, and can change the value by a third or more.", "A separate calculation of its harmonic spectrum, by frozen waves, found no imaginary mode at its own wavevectors."]}, "run_times": {"this_property": ["Drawing of randomly displaced supercells: 2 s on 4 vCPUs (AMD EPYC).", "r²SCAN+U single point, 31 runs (spin-polarised): from 23 s (72 atoms, 4 k-points) to 2.5 min (120 atoms, 2×2×2 k-mesh) on 16 vCPUs, summing to 32 min.", "r²SCAN+U single point, 23 runs (spin-polarised): from 63 s (72 atoms, 4 k-points) to 7.7 min (96 atoms, 4 k-points) on 4 vCPUs, summing to 66 min.", "r²SCAN+U single point, 8 runs (spin-polarised): from 4 s (120 atoms, 2 k-points) to 6 s (120 atoms, 4 k-points) on one H100 GPU, summing to 40 s.", "PBEsol+U single point, 4 runs (24 atoms, spin-polarised): from 8 s (3×3×3 k-mesh, light settings) to 54 s (24 k-points) on 4 vCPUs, summing to 1.9 min.", "PBEsol+U single point (24 atoms, 96 k-points, spin-polarised): 15 s on 16 vCPUs (Intel Xeon).", "PBEsol+U search for the lowest filling of the orbitals, 2 runs (24 atoms, 8 k-points, spin-polarised, light settings): 22 s to 1.9 min each on 4 vCPUs.", "PBEsol+U relaxation (24 atoms, 24 k-points, spin-polarised, 5 steps): 24 s on 4 vCPUs (AMD EPYC 9R45).", "PBEsol+U single point with band energies, 2 runs (24 atoms, 96 k-points, spin-polarised): 24 s (bands at 4 k-points) and 88 s (bands at 36 k-points) on 4 vCPUs (Intel Xeon).", "PBEsol+U DFPT permittivity and Born charges with their ground state (24 atoms, 24 k-points, spin-polarised): 4.8 min on 4 vCPUs (AMD EPYC 9R45).", "phono3py and FourPhonon, phonon Boltzmann transport with three-phonon scattering and randomly sampled four-phonon processes, after a fit of force constants to given forces (24 atoms, 343 three-phonon q-points): 4.1 min on 16 vCPUs (Intel Xeon).", "Together these used 15 vCPU-hours and 40 s of an H100."]}}